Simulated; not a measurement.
{"formula": "ThAu2In", "space_group": "Fm-3m", "property": "Bader charges", "method": {"name": "r²SCAN, with Bader's analysis of the density", "program": "our DFT code", "known_error": "In our tests on over 100 crystals, our DFT code's and VASP's mean charges of an element differed by 0.01 e in the median, and by about 0.3 e at most, in perchlorates, where our DFT code's match a calculation with all the electrons."}, "notes": ["A Bader charge is not an oxidation state: in a salt it's usually smaller, and in an alloy it also counts how the atoms share the space.", "Our own script averages the atoms' charges, and gives any maximum of the density on a bond between two like atoms of a non-metal or metalloid to those atoms.", "Electrons between the atoms, as in an electride, count as an atom's unless the density has a maximum there.", "The values leave out spin–orbit coupling."], "values": {"mean_charges_e": {"Th": 1.95, "Au": -1.11, "In": 0.27}, "mean_basin_volumes_Å3": {"Th": 21.1, "Au": 24.8, "In": 20.5}}, "structure": {"cell": {"a": 7.145}, "sites": [["Th", "4a", 0, 0, 0], ["Au", "8c", 0.25, 0.25, 0.25], ["In", "4b", 0.5, 0.5, 0.5]], "relaxed_in": "r²SCAN", "starting_structure": "a measured one from the Crystallography Open Database"}, "ground_state": {"method": "r²SCAN", "program": "our DFT code", "energy_above_hull_meV_per_atom": 0, "magnetic_order": "none"}, "run_times": {"this_property": ["Our DFT code, r²SCAN single point with Bader charges (4 atoms, 13×13×13 k-mesh): 9 s on 4 vCPUs (AMD EPYC)."]}}